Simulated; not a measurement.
{"formula": "Zr3CoN", "space_group": "Cmcm", "property": "Bader charges", "method": {"name": "r²SCAN, with Bader's analysis of the density", "program": "our DFT code", "known_error": "In our tests on over 100 crystals, our DFT code's and VASP's mean charges of an element differed by 0.01 e in the median, and by about 0.3 e at most, in perchlorates, where our DFT code's match a calculation with all the electrons."}, "notes": ["Sites are numbered by element in the order of the structure's list, and are given only where an element's atoms differ by 0.05 e or more.", "A Bader charge is not an oxidation state: in a salt it's usually smaller, and in an alloy it also counts how the atoms share the space.", "Our own script averages the atoms' charges, and gives any maximum of the density on a bond between two like atoms of a non-metal or metalloid to those atoms.", "Electrons between the atoms, as in an electride, count as an atom's unless the density has a maximum there.", "The remaining notes are on the crystal's structure and ground state.", "r²SCAN can give a metal moments that are too large, or that the real one lacks, and can choose the wrong order."], "caution": "The crystal's structure or ground state is in some doubt; see the notes after the results.", "values": {"mean_charges_e": {"Zr": 1.33, "Co": -2.07, "N": -1.93}, "charges_of_unlike_sites_e": {"Zr1": 1.19, "Zr2": 1.41}, "mean_basin_volumes_Å3": {"Zr": 15.3, "Co": 22.5, "N": 12.6}}, "structure": {"cell": {"a": 3.289, "b": 11.207, "c": 8.777}, "sites": [["Zr", "4c", 0, 0.0646, 0.25], ["Zr", "8f", 0, 0.3678, 0.0634], ["Co", "4c", 0, 0.7479, 0.25], ["N", "4a", 0, 0, 0]], "relaxed_in": "r²SCAN", "starting_structure": "a calculated one, made by putting other elements into a structure from the Materials Project or the Crystallography Open Database and relaxing it with the learned potential PET-OMat"}, "ground_state": {"method": "r²SCAN", "program": "our DFT code", "energy_above_hull_meV_per_atom": 0, "magnetic_order": "ferromagnetic", "kind_of_order_is_decided_in_this_method": false}, "notes_on_the_results": {"notes": ["The remaining notes are on the crystal's structure and ground state.", "The magnetic order is undecided, since the lowest states are too close to rank with confidence."]}, "run_times": {"this_property": ["Our DFT code, r²SCAN single point with Bader charges (10 atoms, 640 k-points, spin-polarised): 48 s on 16 vCPUs (AMD EPYC)."]}}